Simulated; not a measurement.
{"formula": "MgHg3Te4", "space_group": "P-43m", "property": "second-order optical susceptibility", "method": {"name": "r²SCAN perturbation theory to third order, for the electrons at low frequency with the ions held, on the structure from r²SCAN+rVV10", "program": "The DFT code, with our own scripts for the figures over directions", "known_error": "The error of these figures isn't known, since our tests against measurement counted no such run."}, "notes": ["The response has local fields but no excitons, and keeps r²SCAN's own gap, which is about 0.4 eV on its k-mesh, though a mesh can miss the band edges.", "A direction in square brackets is a lattice vector's.", "If spin–orbit coupling, which this response leaves out, makes the real gap narrower than r²SCAN's is without it, the electrons' response is probably larger, and if it closes or inverts the gap these values don't hold.", "The remaining notes are on the crystal's structure and ground state.", "The ground state's two gaps alone don't show whether spin–orbit coupling has inverted the bands.", "With spin–orbit coupling a gap in r²SCAN+rVV10 is usually too narrow, unless the bands are inverted, so it needn't be nearer the real one than the gap without."], "caution": "Some of these results are doubtful; see the notes after them.", "structure": {"cell": {"a": 6.504}, "sites": [["Mg", "1a", 0, 0, 0], ["Hg", "3c", 0, 0.5, 0.5], ["Te", "4e", 0.2473, 0.2473, 0.2473]], "relaxed_in": "r²SCAN+rVV10", "starting_structure": "a calculated one, made by putting other elements into a structure from the Materials Project or the Crystallography Open Database and relaxing it with the learned potential PET-OMat"}, "values": {"powder_d_pm_per_V": null, "largest_d_with_pump_and_harmonic_polarised_alike_pm_per_V": null}, "ground_state": {"method": "r²SCAN+rVV10", "program": "dft", "energy_above_hull_meV_per_atom": 13, "magnetic_order": "none"}, "notes_on_the_results": {"notes": ["This run failed a check, so its figures are only in these notes, as calculated, and aren't given as values. In r²SCAN+rVV10 the least direct gap is only 0.37 eV, under our limit of 0.7 eV, below which a response of third order depends strongly on the gap, and may not be converged.", "d = χ⁽²⁾/2 in pm/V, with x, y and z along a, b and c: d₁₄ = +297, and symmetry gives the rest.", "Kurtz and Perry's root mean square over orientations, as for a powder, is 251 pm/V. With the pump and its harmonic polarised alike, d reaches 343 pm/V, along [111].", "The electrons' refractive index at low frequency is 3.270. Miller's ratio, the powder's d over the cube of the mean susceptibility of 9.69, is 0.276 pm/V. The run bounds its own numerical error at 0.08 pm/V in an entry of d.", "The remaining notes are on the crystal's structure and ground state.", "In r²SCAN+rVV10, a gap as narrow as this crystal's is often half the real one, or less."]}, "run_times": {"this_property": ["r²SCAN DFPT Raman tensors and χ⁽²⁾ with their ground state (8 atoms, 4×4×4 k-mesh, 9×9×9 k-mesh for the density and further k-points of its own for the field's response): 8.9 min on 16 vCPUs (AMD EPYC)."]}}